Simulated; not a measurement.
{"formula": "Cs2CuHgCl6", "space_group": "I4/mmm", "property": "relaxed structure and formation energy", "method": {"name": "r²SCAN+U+rVV10 (U = 3 eV on Cu)", "program": "dft", "known_error": "On oxides, oxysalts and halides of mono- and divalent Cu in our tests, each left out of the fit of its elements' energies, it missed measured formation enthalpies by 0.02 eV per atom on average. Its competing phases and elements may have used any of our builds. Put on one zero, their energies agreed within 0.13 meV per atom in nine of ten, but about one magnetic run in fifty ended in another state."}, "notes": ["A learned potential took the relaxation's first steps, and DFT finished it. No distortion of lower symmetry was looked for, except any that an order of spins or orbitals brings, so the crystal may be unstable against one.", "The values with spin–orbit coupling rest on a further run, with no atom moved and the spins started along c. All the others leave it out.", "The hull is built from a list of measured and predicted phases of these elements, in the same method. Most of those were relaxed by a learned potential and then loosely by DFT, which in a few left the potential's cell as it was.", "The energies of the metals with a U, and of O₂, F₂ and Cl₂, each have a shift that is fitted to measured formation enthalpies.", "A label such as Cl1 counts that element's sites, in the structure's order.", "The formation energy is relative to bcc Cs, Cu's fitted energy, solid Hg and Cl₂'s fitted energy.", "Our list of phases has no other structure of this formula, so none was compared.", "Its gap is called direct or indirect in the zone of the magnetic cell, which is twice as large as the crystal's primitive cell and folds its bands.", "In our tests on five chlorides and bromides, the gap in r²SCAN with a U was up to 1.5 eV too narrow.", "r²SCAN+U+rVV10 can choose the wrong magnetic order, or give one to a crystal that really has none."], "caution": "Some of these results are doubtful; see the notes after them.", "structure": {"cell": {"a": 7.309, "c": 10.46}, "sites": [["Cs", "4d", 0, 0.5, 0.25], ["Cu", "2a", 0, 0, 0], ["Hg", "2b", 0, 0, 0.5], ["Cl", "4e", 0, 0, 0.2735], ["Cl", "8h", 0.2214, 0.2214, 0]], "relaxed_in": "r²SCAN+U+rVV10 (U = 3 eV on Cu)", "before_relaxation": {"source": "a calculated one, made by putting other elements into a structure from the Materials Project or the Crystallography Open Database and relaxing it with the learned potential PET-OMat", "space_group": "I4/mmm", "cell": {"a": 7.49, "c": 10.933}, "sites": [["Cs", "4d", 0, 0.5, 0.25], ["Cu", "2a", 0, 0, 0], ["Hg", "2b", 0, 0, 0.5], ["Cl", "4e", 0, 0, 0.2819], ["Cl", "8h", 0.2168, 0.2168, 0]]}}, "values": {"formation_energy_eV_per_atom": -1.442, "energy_above_hull_meV_per_atom": 0, "band_gap_eV": 1.17, "gap_is_direct": false, "least_direct_gap_eV": 1.21, "density_g_per_cm3": 4.41, "volume_Å3_per_atom": 27.94, "magnetic_order": "antiferromagnetic", "kind_of_order_is_decided_in_this_method": true, "net_moment_μB_per_formula_unit": 0.0, "formation_energy_with_spin_orbit_eV_per_atom": -1.441, "band_gap_with_spin_orbit_eV": 1.15, "dimensions_of_bonding": 3, "is_polar": false, "nearest_neighbours_Å": {"Cu–Cl": 2.29, "Hg–Cl": 2.37, "Cs–Cl": 3.66}, "neighbours": {"Cs": "12 Cl (4 at 3.66 and 8 at 3.69 Å) [CsCl₁₂ cuboctahedron]", "Cu": "6 Cl (4 at 2.29 and 2 at 2.86 Å) [CuCl₆ octahedron, uneven bonds]", "Hg": "6 Cl (2 at 2.37 and 4 at 2.88 Å, the nearest two 180° apart)", "Cl1": "1 Hg at 2.37 Å, 1 Cu at 2.86 Å (Hg–Cl–Cu 180°) and 4 Cs at 3.66 Å", "Cl2": "1 Cu at 2.29 Å, 1 Hg at 2.88 Å (Cu–Cl–Hg 180°) and 4 Cs at 3.69 Å"}, "lowest_mixture_of_other_formulas": [{"formula": "CsCuCl3", "space_group": "P6_122", "share_of_atoms": 0.5, "formation_energy_eV_per_atom": -1.427, "structure_is_from": "the Materials Project"}, {"formula": "CsHgCl3", "space_group": "P3_2", "share_of_atoms": 0.5, "formation_energy_eV_per_atom": -1.435, "structure_is_from": "the Materials Project"}], "energy_above_that_mixture_meV_per_atom": -11}, "notes_on_the_results": {"notes": ["Through its 6 Cl, Cu shares corners with 6 Hg. Through its 6 Cl, Hg shares corners with 6 Cu. That count leaves out Cs.", "The relaxed crystal is itself among the listed phases, one from Alexandria.", "Occupations of the d shells' natural orbitals, out of 1 for each spin, with U = 3 eV on Cu: Cu, majority 1.00 × 3, 0.99 × 2 and minority 1.00 × 3, 0.99, 0.50.", "The electrons with a U may settle in several states, and this is the lowest that a search found in this cell."]}, "run_times": {"relaxation_and_ground_state": ["The learned potential PET-MAD, first guess at the structure, which DFT may not use (10 atoms): 12 s on 4 vCPUs (Intel Xeon).", "r²SCAN+U+rVV10 single point, 7 runs: from 10 s (10 atoms, 75 k-points, spin-polarised) to 26 s (20 atoms, 32 k-points, spin-polarised, light settings) on 4 vCPUs, summing to 2.0 min.", "r²SCAN+U+rVV10 single point, 6 runs (spin-polarised): from 5 s (20 atoms, 32 k-points, light settings) to 32 s (20 atoms, 108 k-points) on 16 vCPUs, summing to 75 s.", "r²SCAN+U+rVV10 search for the lowest filling of the orbitals, 2 runs (spin-polarised, light settings): 23 s (10 atoms, 2×2×2 k-mesh) and 38 s (20 atoms, 4 k-points) on 4 vCPUs (Intel Xeon).", "r²SCAN+U+rVV10 relaxation (10 atoms, 75 k-points, spin-polarised, 5 steps): 8 s on 16 vCPUs (Intel Xeon).", "r²SCAN+U+rVV10 single point with band energies, 4 runs (20 atoms, spin-polarised): from 7 s (15 k-points, bands at 12 k-points) to 47 s (108 k-points, bands at 56 k-points) on 16 vCPUs (AMD EPYC), summing to 1.7 min.", "r²SCAN+U+rVV10+SOC single point with band energies (20 atoms, 15 k-points, bands at 12 k-points): 23 s on 16 vCPUs (AMD EPYC).", "Together these used 68 vCPU-minutes."]}}